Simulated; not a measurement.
{"formula": "Rb3La3ZrSe8", "space_group": "R-3m", "property": "spin–orbit splittings at the band edges", "method": {"name": "r²SCAN with spin–orbit coupling", "program": "dft", "known_error": "In our tests on 11 semiconductors with no atom heavier than tellurium, r²SCAN's split-off energies were typically 5% under the measured ones (in Carrier and Wei, arXiv:cond-mat/0403409), while its gaps are usually too narrow, and its spin splittings have had only one test against measurement (Sakano et al., arXiv:1205.3005)."}, "notes": ["The bands, and so the gap, were made self-consistent with spin–orbit coupling, with no atom moved.", "The crystal has an inversion, which with time reversal keeps every level twofold, so no band's spins are split.", "The remaining notes are on the crystal's structure and ground state.", "The gap in r²SCAN+rVV10 is typically 20 to 30% too narrow, by our tests."], "values": {"r²SCAN_gap_without_the_coupling_eV": 2.06, "r²SCAN_gap_with_the_coupling_eV": 1.93, "valence_top_at": "Γ", "conduction_bottom_at": "Γ", "valence_spin_splitting_meV": 0, "valence_spin_splitting_coefficient_α_eV_Å": 0, "conduction_spin_splitting_meV": 0, "conduction_spin_splitting_coefficient_α_eV_Å": 0}, "structure": {"cell": {"a": 8.611, "c": 24.04}, "sites": [["Rb", "9d", 0.5, 0, 0.5], ["La", "9e", 0.5, 0, 0], ["Zr", "3a", 0, 0, 0], ["Se", "6c", 0, 0, 0.2645], ["Se", "18h", 0.1524, 0.8476, 0.0638]], "relaxed_in": "r²SCAN+rVV10", "starting_structure": "a calculated one from the Alexandria database"}, "ground_state": {"method": "r²SCAN+rVV10", "program": "dft", "energy_above_hull_meV_per_atom": 31, "magnetic_order": "none"}, "notes_on_the_results": {"notes": ["Without the coupling, the conduction edge at Γ has three levels within 297 meV. With it, the second pair of levels there lies 283 meV higher than the first, and the third 310 meV higher. The closest fit to one threefold level has a split-off energy of 38 meV. That doesn't count as a value, since they may be unrelated f levels of La.", "Without the coupling, the valence edge isn't a threefold level that lies clear of the other bands, so it gets no split-off energy."]}, "run_times": {"this_property": ["r²SCAN single point, 2 runs (15 atoms): 17 s (25 k-points) and 42 s (108 k-points) on 4 vCPUs (Intel Xeon).", "r²SCAN single point with band energies (15 atoms, 25 k-points, bands at 28 k-points): 10 s on 16 vCPUs (Intel Xeon).", "r²SCAN single point with band energies (15 atoms, 25 k-points, bands at 3 k-points): 21 s on 4 vCPUs (Intel Xeon).", "r²SCAN+SOC single point with band energies (15 atoms, 25 k-points, with a search for the band edges over many further k-points): 24 s on 16 vCPUs (Intel Xeon).", "Together these used 14 vCPU-minutes."]}}